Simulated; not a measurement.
{"formula": "Fr2SnCl6", "space_group": "Fm-3m", "property": "Mössbauer parameters", "of": {"nucleus": "119Sn"}, "method": {"name": "r²SCAN+rVV10", "program": "dft", "known_error": "In our tests its isomer shifts missed 27 measured ones by 0.12 mm/s on average, and its splittings were typically a quarter off, and too large for tin(II)."}, "notes": ["The parameters are for atoms at rest. Velocities are for the γ ray of 23.87 keV.", "The isomer shift is against CaSnO₃ or SnO₂, from the density at the nucleus by a straight line that is fitted to the measured shifts of 27 sites. How well it ranks similar crystals hasn't been tested.", "The values leave out spin–orbit coupling.", "The remaining notes are on the crystal's structure and ground state.", "Nearly all the compounds of Fr from which the hull is built are copies of like elements' compounds, so a missing competing phase is likelier than usual.", "The gap of a halide in r²SCAN+rVV10 is typically 25 to 35% too narrow, by our tests."], "structure": {"cell": {"a": 10.436}, "sites": [["Fr", "8c", 0.25, 0.25, 0.25], ["Sn", "4a", 0, 0, 0], ["Cl", "24e", 0.2352, 0, 0]], "relaxed_in": "r²SCAN+rVV10", "starting_structure": "a guess, made by putting other elements into another crystal's structure, with its cell estimated from like compounds, by learned potentials and a fit to DFT's volumes"}, "values": {"sites": {"Sn": {"isomer_shift_mm_per_s": 0.67, "quadrupole_splitting_mm_per_s": 0}}}, "ground_state": {"method": "r²SCAN+rVV10", "program": "dft", "energy_above_hull_meV_per_atom": 0, "magnetic_order": "none"}, "notes_on_the_results": {"notes": ["By Löwdin's projections, Sn's valence shell holds 1.05 s and 1.80 p electrons. These counts move charge from anions to cations, so they compare only between sites with like neighbours, and to about 0.03 electron. In a few test crystals an s electron was worth about +3.6 mm/s of shift, and a p electron −0.4."]}, "run_times": {"this_property": ["r²SCAN+rVV10 single point with electric field gradients (9 atoms, 5×5×5 k-mesh): 22 s on 4 vCPUs (Intel Xeon).", "r²SCAN+rVV10 single point (9 atoms, 5×5×5 k-mesh): 30 s on 4 vCPUs (Intel Xeon).", "Together these used 3.5 vCPU-minutes."]}}